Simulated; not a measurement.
{"formula": "NiSnO3", "space_group": "R3c", "property": "lattice thermal conductivity", "of": {"temperature_K": 300}, "method": {"name": "the phonons' Boltzmann equation with three-phonon, four-phonon and isotope scattering but none by spins, and wave-like tunnelling between branches, on forces from r²SCAN+U", "program": "The DFT code, phono3py 4.13 and FourPhonon 1.3, with our own scripts for the force constants", "known_error": "In our test of r²SCAN near 300 K on 44 crystals that are bonded in three dimensions, it lay typically 13% above single crystals' measured values and 50% above polycrystals', and one in ten was off by a factor of 2. None of those was a metal or a magnet, or held hydrogen."}, "notes": ["The crystal is taken as perfectly ordered, and any mixing of its elements on one kind of site, as in a solid solution, would usually lower the conductivity, and greatly if their masses differ widely.", "The conductivity is a mean over directions, for the perfect lattice as it is at 0 K, whether or not that survives to this temperature.", "The force constants were fitted to the forces in 142 randomly displaced supercells, with Born charges found by perturbation theory with PBEsol+U, on the crystal as relaxed in that, with a U of 6.2 eV on Ni.", "The forces are those of the antiferromagnetic state that was calculated, at 0 K. Heat that the spins carry is left out, and so is their scattering of phonons. That scattering would lower the lattice's part, above all where the spins are disordered. In our test at 300 K, MnF₂, MnO and MnTe, and NiO and Fe₂O₃ with a U, came out at 0.7 to 1.4 times their measured conductivities, but Cr₂O₃ at 3.4 times.", "The strongest bonds set the cubic forces' share, which says little of a loosely held atom.", "The carriers' medians are weighted by the heat that each mode carries, and that of the free path needn't be the product of the other two. These medians follow whichever modes still carry the heat, so more scattering can raise them.", "Branches are counted from the lowest at each wavevector.", "The phonons' mesh has 1,089 wavevectors, and a listed mode's share of the heat is that of all its equivalent wavevectors together. The modes nearest Γ also stand for the longer waves that the mesh misses, so their shares, and those of the lowest frequencies, depend on the mesh.", "Tunnelling between branches is in the conductivity, and is left out of the shares of the heat and of the medians.", "The grains' walls are taken to scatter every phonon. The values by axis within one grain have the bulk crystal's tunnelling.", "The heat capacity and the diffusivity too are the vibrations' alone.", "Wavevectors q are in the reciprocal axes of the conventional cell.", "The values leave out spin–orbit coupling.", "The remaining notes are on the crystal's structure and ground state.", "In our tests on oxides of divalent Mn or Ni, the gap in r²SCAN with a U was mostly too narrow, by up to 1.8 eV.", "r²SCAN+U can choose the wrong magnetic order, or give one to a crystal that really has none."], "caution": "The crystal's structure or ground state is in some doubt; see the notes after the results.", "values": {"conductivity_W_per_m_K": 20, "conductivity_by_axis_W_per_m_K": {"a": 19, "b": 19, "c": 22}, "isotopically_pure_conductivity_W_per_m_K": 20, "conductivity_in_100_nm_grains_W_per_m_K": 9.2, "conductivity_by_axis_within_one_100_nm_grain_W_per_m_K": {"a": 9.0, "b": 9.0, "c": 9.8}, "frequency_below_which_heat_is_carried_in_100_nm_grains_cm-1": {"50%": 104, "90%": 241}, "percent_of_heat_by_the_lowest_three_branches_in_100_nm_grains": 73, "lattice_thermal_diffusivity_mm2_per_s": 6.9, "isochoric_heat_capacity_MJ_per_m3_K": 2.87, "heat_carriers": {"median_free_path_nm": 130, "median_speed_km_per_s": 3.4, "median_lifetime_ps": 29, "percent_of_heat_capacity_that_carries_half_the_heat": 0.58}, "frequency_below_which_heat_is_carried_cm-1": {"50%": 69, "90%": 172}, "percent_of_heat_by_frequency_cm-1": {"0 to 25": 6, "25 to 50": 27, "50 to 75": 22, "75 to 100": 16, "100 to 125": 11, "125 to 150": 6, "150 to 175": 2, "175 to 200": 1, "200 to 225": 2, "225 to 250": 2, "over 250": 4}, "percent_of_heat_by_branch": {"1": 38, "2": 21, "3": 28, "4": 2, "5": 1, "6": 1, "7 to 30": 9}, "modes_that_carry_the_most_heat": [{"branch": 3, "at": "q = (1/11, 0, 0)", "equivalent_wavevectors": 6, "frequency_cm-1": 46, "speed_km_per_s": 6.8, "lifetime_ps": 83, "percent_of_heat": 6.6}, {"branch": 1, "at": "q = (1/11, 0, 0)", "equivalent_wavevectors": 6, "frequency_cm-1": 24, "speed_km_per_s": 3.6, "lifetime_ps": 250, "percent_of_heat": 5.6}, {"branch": 3, "at": "q = (0, 0, 1/3)", "equivalent_wavevectors": 2, "frequency_cm-1": 50, "speed_km_per_s": 6.2, "lifetime_ps": 170, "percent_of_heat": 5.2}, {"branch": 1, "at": "q = (1/11, 0, 1/3)", "equivalent_wavevectors": 6, "frequency_cm-1": 36, "speed_km_per_s": 3.4, "lifetime_ps": 230, "percent_of_heat": 4.8}, {"branch": 1, "at": "q = (0, 1/11, 1/3)", "equivalent_wavevectors": 6, "frequency_cm-1": 36, "speed_km_per_s": 3.4, "lifetime_ps": 160, "percent_of_heat": 3.4}, {"branch": 2, "at": "q = (1/11, 0, 0)", "equivalent_wavevectors": 6, "frequency_cm-1": 26, "speed_km_per_s": 3.9, "lifetime_ps": 110, "percent_of_heat": 2.8}, {"branch": 3, "at": "q = (1/11, 0, 1/3)", "equivalent_wavevectors": 6, "frequency_cm-1": 69, "speed_km_per_s": 6.5, "lifetime_ps": 29, "percent_of_heat": 2.1}, {"branch": 1, "at": "q = (1/11, 1/11, 1/3)", "equivalent_wavevectors": 12, "frequency_cm-1": 49, "speed_km_per_s": 3.3, "lifetime_ps": 67, "percent_of_heat": 2.1}], "heat_capacity_weighted_anharmonic_linewidth_percent_of_frequency": 1.2, "cubic_forces_at_classical_thermal_displacements_percent_of_harmonic": 15, "four_phonon_percent_of_heat_carrying_phonons_scattering": 3, "tunnelling_percent_of_conductivity": 1}, "structure": {"cell": {"a": 5.221, "c": 14.012}, "sites": [["Ni", "6a", 0, 0, 0], ["Sn", "6a", 0, 0, 0.2048], ["O", "18b", 0.0332, 0.3647, 0.2691]], "relaxed_in": "r²SCAN+U (U = 2.4 eV on Ni)", "starting_structure": "a calculated one from the Alexandria database"}, "ground_state": {"method": "r²SCAN+U", "program": "dft", "energy_above_hull_meV_per_atom": 22, "magnetic_order": "antiferromagnetic"}, "notes_on_the_results": {"notes": ["The conductivity would be 3% higher without four-phonon scattering, and unchanged in the relaxation-time approximation.", "Our own correction for the longest sound waves, which phono3py's mesh samples poorly, gives 15% of the conductivity.", "By the fitted force constants, the lowest optical mode at Γ is 170 cm⁻¹, moving the atoms mostly along c, with 50% of its kinetic energy on Sn and 47% on Ni; and the lowest mode of the waves that double the cell, at q = (0, 1/2, 1), is 108 cm⁻¹, with 69% of its kinetic energy on Sn, 18% on Ni and 14% on O.", "A separate calculation of its harmonic spectrum, by frozen waves, found no imaginary mode at its own wavevectors.", "The remaining notes are on the crystal's structure and ground state.", "Learned potentials relaxed some other structures of this formula and put them higher, and DFT didn't calculate them, so one may still be lower."]}, "run_times": {"this_property": ["Drawing of randomly displaced supercells: 2 s on 4 vCPUs (AMD EPYC).", "r²SCAN+U single point, 110 runs (spin-polarised): from 12 s (50 atoms, 6 k-points) to 27 s (50 atoms, 9 k-points) on 16 vCPUs (AMD EPYC), summing to 31 min.", "r²SCAN+U single point, 36 runs (30 atoms, spin-polarised): from 20 s (9 k-points) to 50 s (12 k-points) on 4 vCPUs (AMD EPYC), summing to 16 min.", "PBEsol+U single point, 2 runs (10 atoms, spin-polarised): 7 s (108 k-points) and 20 s (7×7×7 k-mesh) on 4 vCPUs (AMD EPYC).", "PBEsol+U relaxation (10 atoms, 108 k-points, spin-polarised, 5 steps): 11 s on 4 vCPUs (AMD EPYC).", "PBEsol+U single point with band energies (10 atoms, 7×7×7 k-mesh, bands at 92 k-points, spin-polarised): 8 s on 16 vCPUs (AMD EPYC).", "PBEsol+U single point with band energies, 2 runs (10 atoms, 7×7×7 k-mesh, spin-polarised): 20 s (bands at 33 k-points) and 25 s (bands at 30 k-points) on 4 vCPUs (AMD EPYC).", "PBEsol+U DFPT permittivity and Born charges with their ground state (10 atoms, 5×5×5 k-mesh, 6×6×6 k-mesh for the field's response in a reduced basis, 800-point k-mesh for the sum of the electric susceptibility, spin-polarised): 2.4 min on 16 vCPUs (AMD EPYC).", "phono3py and FourPhonon, phonon Boltzmann transport with three-phonon scattering and randomly sampled four-phonon processes, after a fit of force constants to given forces (10 atoms, 1,089 three-phonon q-points): 4.7 min on 16 vCPUs (AMD EPYC).", "Together these used 11 vCPU-hours."]}}